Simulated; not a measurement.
{"title": "Diffusion of Rh through TiC, by C vacancies", "series": ["Guests in TiC, on the C site", "Rh in conducting carbides, on a non-metal's site"], "method": "Plane-wave PAW DFT in our DFT code, in a neutral periodic cell of the ideal crystal, of fixed size, at 0 K, with no zero-point energy or spin–orbit coupling. The learned potential PET-OMat-S 1.0 proposed starting structures, and gives none of the values. r²SCAN relaxed them with quicker settings: a 2×2×2 k-mesh, a smearing of 0.2 eV, coarser grids, larger cores for a host's late metals, and plane waves that fade out around 390 eV. r²SCAN's energies are single points at those structures, on a 6×6×6 mesh (interpolated from a coarser one) with that cutoff at 450 eV and a search for lower electronic and magnetic states, and are extrapolated from a smearing of 0.1 eV to none. PBEsol, RPBE and optB86b-vdW gave single points on the coarse mesh, with spin only where r²SCAN has moments and with those structures stretched to each one's own lattice, and take r²SCAN's correction for the mesh.", "search": "The potential found 10 forms and tried 93 paths between them. r²SCAN then made 15 relaxations, screened the saddles that could matter by single points, and made 13 climbing-image elastic bands, from bent starts. No saddle's vibrations were calculated. The search allows one vacancy, within 5.6 Å of the guest, and at most one host atom on a wrong site, so it leaves out clusters of vacancies. This is diffusion through the perfect lattice, while in a real film grain boundaries are often much faster.", "definitions": "The migration barrier is the highest saddle of the lowest path found on which the guest can travel without end, over the defect's lowest form. The pair has to travel as a whole, so the vacancy must also get round the guest, or leave it and come back. A binding energy is positive where the two attract. The activation energies are the highest saddle over the lone guest on its site, with and without the cost of making the vacancy, and hold at low temperature while few guests are paired. But where a vacancy costs less than the binding energy, most guests on these sites are paired in equilibrium, so the one with equilibrium vacancies counts from the pair, and equals the migration barrier. Clusters aren't allowed for. A guest that prefers another sort of site has to pay that difference too. A removed host atom goes to a reservoir at either of two limits. Each is where the host meets that pure element (hexagonal close-packed Ti; diamond) or, if that comes first, where the other element's vacancies cost nothing. Each method has its own limits, which are named as in r²SCAN. These are outer bounds, which ignore antisites, the host's other compounds and any that the guest would form. A relaxation volume is by how much the defect would swell a free crystal, and directions are on the conventional cell's three axes.", "known_errors": "Against measurements, the main method's activation energies with equilibrium vacancies, taken at a pure element's chemical potential or midway between the two and not at these records' narrower limits, were 51% off on average (2.25 eV, and at worst 101% too high, for Mo in MoSi₂) for 10 cases in TiC, ZrC, NbC, NiAl, MoSi₂, TiSi₂, CoSi₂ and TiN, and 9 were too high. That misses our mark for the values. The other functionals erred alike. The cell's size and the search's limits explain a part. The rest, which wasn't tested, is probably that real samples are off stoichiometry, and diffuse by clusters of defects or along boundaries. So diffusion in a real film may be many decades faster. The barrier wasn't checked apart from the other terms. In tests, a final mesh 1.6 times as dense moved 9 barriers by 0.01 eV on average (0.4% of their size, and 0.03 eV at most), and 21 vacancies' formation energies by 0.03 eV on average (1.4% of their size, and 0.13 eV at most). Cells of twice the size moved 14 barriers by 0.09 eV on average (3.0% of their size, and 0.39 eV at most), and 12 vacancies' formation energies by 0.07 eV on average (2.3% of their size, and 0.29 eV at most). VASP in our DFT code's place moved 7 barriers by 0.01 eV on average (0.3% of their size, and 0.02 eV at most), and 4 vacancies' formation energies by 0.01 eV on average (0.3% of their size, and 0.02 eV at most). The search can miss a lower path or form. Of 53 routes that a test searched again, twice as hard and with other potentials, 4 ended with a saddle or a resting form over 0.1 eV lower, and 2 with one that much higher, by up to 23% of the barrier. Binding energies are less sure in proportion. The denser mesh moved 7 of them by 0.03 eV on average (9% of their size, and 0.06 eV at most), and the larger cells moved 10 by 0.04 eV (10%, and 0.14 eV at most).", "host": {"name": "TiC", "structure": "rock salt", "space_group": "Fm-3m (225)", "r²SCAN lattice constants, Å": [4.328, 4.328, 4.328], "r²SCAN bulk modulus, GPa": 263, "supercell": "128 sites, at least 12.24 Å from their images", "formation energy, eV per atom": {"r²SCAN": -1.04, "PBEsol": -0.93, "RPBE": -0.88, "optB86b-vdW": -0.97}, "r²SCAN mean Bader charges, e": {"Ti": 1.79, "C": -1.79}, "r²SCAN chemical potentials, in eV from the pure elements'": {"Ti-rich (where C vacancies cost nothing)": {"Ti": -1.29, "C": -0.8}, "C-rich": {"Ti": -2.09, "C": 0.0}}}, "values": {"migration barrier, eV": {"r²SCAN": 2.63, "PBEsol": 2.49, "RPBE": 2.35, "optB86b-vdW": 2.57}, "vacancy's formation energy, eV": {"against pure C": {"r²SCAN": 0.8, "PBEsol": 0.67, "RPBE": 0.5, "optB86b-vdW": 0.86}, "Ti-rich (where C vacancies cost nothing)": {"r²SCAN": 0.0, "PBEsol": 0.0, "RPBE": 0.0, "optB86b-vdW": 0.0}, "C-rich": {"r²SCAN": 0.8, "PBEsol": 0.67, "RPBE": 0.5, "optB86b-vdW": 0.86}}, "activation energy with equilibrium vacancies, eV": {"Ti-rich (where C vacancies cost nothing)": {"r²SCAN": 2.63, "PBEsol": 2.49, "RPBE": 2.35, "optB86b-vdW": 2.57}, "C-rich": {"r²SCAN": 2.96, "PBEsol": 2.7, "RPBE": 2.38, "optB86b-vdW": 2.96}}, "binding energy of the lowest pair, eV": {"r²SCAN": 0.48, "PBEsol": 0.46, "RPBE": 0.47, "optB86b-vdW": 0.47}, "activation energy at a fixed concentration of vacancies, eV": {"r²SCAN": 2.16, "PBEsol": 2.03, "RPBE": 1.88, "optB86b-vdW": 2.1}, "the path's highest hop that moves the guest": {"in which": "an atom of C moves 1.9 Å and the guest moves 1.1 Å", "its top over the lowest pair, eV": {"r²SCAN": 2.63, "PBEsol": 2.49, "RPBE": 2.35, "optB86b-vdW": 2.57}}, "directions": "That barrier is for travel in all three dimensions.", "agreement": "r²SCAN, PBEsol, RPBE and optB86b-vdW put the migration barrier from 2.35 to 2.63 eV, a spread of 11% of r²SCAN's value."}, "rates": {"about": "Each is log₁₀ of a rate in s⁻¹, as ν exp(−E/kT) with that functional's energy. ν is 8.7 THz, the frequency in a sine-shaped well of the limiting hop's r²SCAN height, length and mass. That leaves out the entropy and the number of equivalent hops, which can add two or more decades, and an error of 0.1 eV is 0.75 decades at 400 °C.", "one pair's passages over the highest saddle": {"100 °C": {"r²SCAN": -22.6, "PBEsol": -20.7, "RPBE": -18.8, "optB86b-vdW": -21.8}, "400 °C": {"r²SCAN": -6.8, "PBEsol": -5.7, "RPBE": -4.7, "optB86b-vdW": -6.3}, "800 °C": {"r²SCAN": 0.6, "PBEsol": 1.2, "RPBE": 1.9, "optB86b-vdW": 0.9}}}, "the lowest form, in r²SCAN": {"form": "The guest lies off the sites, 0.85 Å from the nearest. Empty sites: C (0.8 Å from the guest), C (2.4 Å from the guest).", "guest's nearest atoms' distances, Å": {"Ti": [2.19, 2.19, 2.22, 2.78, 2.82, 2.82], "C": [2.37, 2.37]}, "guest's Bader charge, e": -1.14, "guest's Bader volume, Å³": 19.4, "guest's moment, μB": 0.0, "relaxation volume, Å³": 15.8, "atoms around the guest (x y z from it, Å)": "Ti -0.58 1.98 -0.74; Ti -0.58 -0.74 1.98; Ti 2.04 -0.63 -0.63; C 1.65 -0.52 1.62; C 1.65 1.62 -0.52; Ti -2.69 -0.49 -0.49; Ti -0.45 -2.74 -0.49; Ti -0.45 -0.49 -2.74; Ti 1.80 1.63 1.63; C -2.63 1.69 -0.50; C -2.63 -0.50 1.69; C -0.47 -2.72 1.70; C -0.47 1.70 -2.72; C 1.74 -0.52 -2.69; C 1.74 -2.69 -0.52"}, "the highest saddle, in r²SCAN": {"on a hop in which": "an atom of C moves 1.9 Å and the guest moves 1.1 Å", "guest's nearest atoms' distances, Å": {"C": [2.04, 2.35, 2.56], "Ti": [2.2, 2.24, 2.38, 2.61]}, "guest's Bader charge, e": -0.58, "guest's Bader volume, Å³": 15.8, "guest's moment, μB": 0.0, "relaxation volume, Å³": 19.5, "atoms around the guest (x y z from it, Å)": "C 1.05 0.90 1.50; Ti -2.09 -0.62 0.27; Ti 0.58 2.16 -0.01; C -1.62 1.69 0.16; Ti 0.55 -0.52 -2.26; C -1.64 -0.48 -1.91; Ti 0.37 -0.70 2.49; Ti 2.65 -0.57 0.14; C 0.49 1.73 -2.05; Ti 0.42 -2.73 0.16; C -1.79 -0.51 2.36; Ti -1.69 1.67 -1.99; C -1.78 -2.67 0.17; C 2.61 -0.45 -2.02; C 0.44 -2.64 -2.04; Ti -1.84 1.67 2.28; C 2.58 -0.48 2.31"}, "path": {"about": "Energies here are r²SCAN's with the quicker settings, over form A, which is the lowest with the final ones. These hops can be repeated without end, and each round advances the guest by 1.53 Å along [1 -1 0] on average.", "forms": {"A": {"energy, eV": 0.0, "form": "The guest lies off the sites, 0.85 Å from the nearest. Empty sites: C (0.8 Å from the guest), C (2.4 Å from the guest)."}, "B": {"energy, eV": 1.7, "form": "The guest is on a site of C, 0.6 Å from its centre. Empty or shared sites: C (3.0 Å from the guest), C (3.0 Å from the guest). An atom of C (2.1 Å from the guest) lies off the sites, 1.48 Å from an atom of C."}}, "hops": [{"from": "A", "to": "B", "in which": "an atom of C moves 1.9 Å and the guest moves 1.1 Å", "top, eV": 2.64}, {"from": "B", "to": "A", "in which": "an atom of C moves 1.9 Å and the guest moves 1.1 Å", "top, eV": 2.64}, {"from": "A", "to": "A", "in which": "the guest moves 1.86 Å", "top, eV": 0.36}]}, "run_times": ["r²SCAN relaxation of the perfect supercell, in our DFT code (128 atoms): 61 s on 16 vCPUs (AMD EPYC).", "r²SCAN single points at the full cutoff, on the fine mesh with a search for lower electronic states, and on the coarse mesh, in our DFT code, 2 runs (127 to 128 atoms): 269 to 271 s each on 32 vCPUs (AMD EPYC).", "single points in PBEsol, RPBE, optB86b-vdW, in our DFT code, 2 runs (127 to 128 atoms): 93 to 108 s each on 8 vCPUs (AMD EPYC).", "relaxations of a reference crystal or molecule in each functional, in our DFT code, 8 runs (1 to 8 atoms): 5 to 13 s each on 8 vCPUs (AMD EPYC).", "a search for forms and paths with the learned potential PET-OMat-S 1.0, which only proposes structures (127 atoms): 1,308 s on 8 vCPUs (Intel Xeon).", "a stretch of the search for the lowest path, which is many r²SCAN relaxations and elastic bands, in our DFT code (127 atoms): 341 s on one H100.", "r²SCAN single points at the full cutoff, on the fine mesh with a search for lower electronic states, and on the coarse mesh, in our DFT code, 4 runs (127 to 128 atoms): 31 to 56 s each on one H100.", "single points in PBEsol, RPBE, optB86b-vdW, in our DFT code, 2 runs (127 to 128 atoms): 12 to 22 s each on one H100.", "a search for single sites' forms with the learned potential PET-OMat-S 1.0, which only proposes structures, 2 runs (127 to 128 atoms): 119 to 354 s each on 4 vCPUs (AMD EPYC).", "r²SCAN relaxations of one site, in our DFT code, 2 runs (127 to 128 atoms): 51 to 324 s each on 8 vCPUs (AMD EPYC, AMD EPYC 9755)."]}